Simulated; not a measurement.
{"property": "adsorption energy", "adsorbate": "F2", "adsorbate_name": "fluorine", "adsorbate_formula": "F2", "surface": "bare monoclinic HfO₂(001)", "series": ["Adsorption of fluorinating gases on bare monoclinic HfO₂(001), changing the gas", "Adsorption of F2 on monoclinic HfO₂(001), changing how the surface is ended"], "definition": "The energy of the slab with one adsorbate, less those of the relaxed clean slab and the free adsorbate, so that a negative one means binding. It has no zero-point, thermal or spin–orbit term.", "method": "Plane-wave PAW DFT, with a dipole correction and Gaussian smearing of 0.01 eV, extrapolated to none. r²SCAN+rVV10 relaxed the slabs at a cutoff of 570 eV with the Γ point. rev-vdW-DF2, RPBE-D3, HSE06-D3 and ωB97M-V are self-consistent single points on those structures, at 510 eV (570 for ωB97M-V). D3 is the dftd3 library's, with zero damping for RPBE and Becke–Johnson damping for HSE06. The free adsorbate is in a box, at Γ. The DFT code's cutoffs are the middle of a smooth edge, and its single points have its search for lower electronic states. The slab's runs have no spin, and that with the adsorbate was tested for a magnetic state.", "slab": "The slab was cut from the bulk crystal, with 4 trilayers, of which the lowest is held. Its back is bare and relaxed. Its cell has 64 O and 32 Hf, and one adsorbate on one side, which is 0.95 per nm².", "search": "The learned potential PET-MAD with D3 proposed poses from 80 starts and 24 further moves, and a second search proposed other sites for a product. DFT took a few steps in 9 trials, and went on to relax 4. The search was for the whole molecule, and didn't look for its reactions, whose products may lie much lower. Starts were put in contact, so a barrier may lie between the gas and a structure here.", "known_errors": "Against 25 measured energies of small molecules on bare MgO, TiO₂ and ZnO, r²SCAN+rVV10 passed our check. It missed them by 0.12 eV on average (20% of their mean), always binding too strongly, and changes between like cases by 0.08 eV (23%). The other methods' errors in the energies were 9% in rev-vdW-DF2, 17% in RPBE-D3, 24% in HSE06-D3 and 19% in ωB97M-V. None of those adsorbates split or took the slab's atoms, so this case counts as unchecked. In 76 adsorptions of molecules on silicon and, less often, its oxide and nitride, mostly weak ones, the mean differences from our values corrected to CCSD(T) were 8% (0.05 eV) for r²SCAN+rVV10, 10% for rev-vdW-DF2, 12% for ωB97M-V, 15% for RPBE-D3 and 17% for HSE06-D3. In 70 random cases, two searches that were at least as thorough as this one differed by over 0.05 eV in five (by up to 1.2 eV, or about 50%), and in a sixth only one of them found a minimum with the molecule whole. So a lower structure is missed in a few per cent or more. In 25 cases, 1.3 to 2 times the area moved the energy by 0.02 eV on average (1%), and 0.19 at most. In 27 cases on nine crystalline faces, a slab half as thick again moved it by 0.01 eV on average (1%) and 0.08 at most, but on rutile TiO₂(110) the thickness moved it by up to 0.3 eV (12%).", "notes": ["The energies here count from a higher, metastable form."], "outcome": "No start stayed whole when DFT relaxed it, even one that began with no bond to the surface, so there is no value for the whole adsorbate. The rest is for the lowest product of those starts or of the same at other sites, which needn't be the lowest that there is.", "energy_of_that_product_eV": {"r²SCAN+rVV10": -6.7, "rev-vdW-DF2": -6.13, "RPBE-D3": -5.61, "HSE06-D3": -6.57, "ωB97M-V": -6.67}, "agreement": "The 5 functionals agree on the sign. They span 1.09 eV, or 16% of r²SCAN+rVV10's value.", "in_r²SCAN+rVV10": {"geometry": {"about": "A bond here is a distance within 0.4 Å of the sum of two covalent radii, or 0.3 Å with H.", "binding": "It is split into 2 × F (bonded to the surface's Hf). Within the adsorbate 1 F–F bond opened. Within the slab 1 Hf–O bond opened and 1 Hf–O and 1 O–O bonds formed.", "bonds_to_the_surface": {"adsorbate F to surface Hf (which had bonds to 5 O)": {"ang": [1.94, 2.17], "bond_index_ICOBI": [0.76, 0.35]}, "adsorbate F to surface Hf (which had bonds to 6 O)": {"ang": [2.06], "bond_index_ICOBI": [0.48]}}, "height_of_its_lowest_F_over_the_outermost_O_ang": 0.2, "largest_move_in_the_slab_but_for_H_ang": {"O": 3.73}, "shortest_distance_to_its_periodic_images_ang": 7.41}, "rVV10's_term_within_the_whole_eV": -0.19, "bader_charges_e": {"net_on_the_adsorbate's_atoms": -1.5, "at_its_closest_bonds_before_and_after": {"surface Hf (which had bonds to 6 O)": [2.67, 2.73], "adsorbate F": [0.0, -0.74], "surface Hf (which had bonds to 5 O)": [2.65, 2.72]}}, "dipole_of_the_free_adsorbate_debye": 0.0, "shift_of_the_vacuum_level_on_adsorption_eV": 0.46, "other_relaxed_structures": [{"binding": "It is split into 2 × F (bonded to the surface's Hf). Within the adsorbate 1 F–F bond opened. Within the slab 1 Hf–O bond opened and 1 Hf–O and 1 O–O bonds formed.", "energy_from_the_same_zero_eV": -5.28}], "structure": {"about": "In Å, from the slab's nearest atom, with z along the outward normal.", "cell_ang": [[10.179, 0.0, 0.0], [0.0, 10.368, 0.0], [0.0, 0.0, 27.0]], "adsorbate": ["F 3.97 -1.50 0.90", "F 1.20 -1.14 1.02"], "nearest_atoms_of_the_slab": ["Hf 0.00 0.00 0.00", "Hf 3.50 -3.02 -0.42", "Hf 5.28 -0.09 -0.10", "O 4.89 -1.71 -1.42", "O 4.20 1.28 0.78", "O -0.27 -1.65 -1.39", "O 4.38 -4.34 0.77", "O 1.50 1.14 -0.79", "O -1.76 -1.17 0.78", "O 7.00 -1.44 0.45", "O 1.74 -3.93 -0.75", "O -0.89 1.51 0.87", "O 2.46 -1.95 -2.09", "O 4.32 0.81 -1.78", "O -0.81 -4.21 0.76", "Hf -1.75 -2.88 -0.42"]}}, "orbital_levels_from_the_vacuum_eV": {"about": "A thin slab's edges differ from a thick crystal's, and may be those of either face. An empty level within 1.2 eV of the vacuum is left out.", "r²SCAN+rVV10": {"clean_slab_over_the_whole_zone": {"highest_filled": -7.39, "lowest_empty": -3.16}, "free_adsorbate": {"highest_filled": -9.88, "lowest_empty": -5.14}, "with_the_adsorbate_on_the_mesh": {"highest_filled": -7.5, "lowest_empty": -3.62, "shares_of_those_on_the_adsorbate": [0.01, 0.0]}}, "HSE06": {"clean_slab_over_the_whole_zone": {"highest_filled": -8.09, "lowest_empty": -2.76}, "free_adsorbate": {"highest_filled": -11.32, "lowest_empty": -4.13}, "with_the_adsorbate_on_the_mesh": {"highest_filled": -8.4, "lowest_empty": -3.27, "shares_of_those_on_the_adsorbate": [0.0, 0.0]}}}, "runs_below": "They are those on the slab with its adsorbate, and any that ran out of memory. The references' had like inputs, and are left out with their warnings. The first steps were stopped after six on purpose, which the DFT code can call a failure.", "run_times": ["search for poses with the learned potential PET-MAD-S 1.6.0 and D3 (98 atoms): 490 s on 16 vCPUs (Intel Xeon).", "r²SCAN+rVV10 first steps from several poses in the DFT code, 3 runs (98 atoms): 87 to 694 s each on 8 vCPUs (AMD EPYC, Intel Xeon).", "r²SCAN+rVV10 relaxation, 4 runs (98 atoms): 65 to 512 s each on 8 vCPUs (AMD EPYC, Intel Xeon).", "relaxations with a learned potential, and not DFT (98 atoms): 12 s on one shared H100.", "r²SCAN+rVV10 single point, 2 runs (98 atoms): 129 to 271 s each on 8 vCPUs (AMD EPYC, Intel Xeon).", "rev-vdW-DF2 and RPBE single points (98 atoms): 33 s on 8 vCPUs (AMD EPYC).", "HSE06 single point (98 atoms): 865 s on 8 vCPUs (Intel Xeon).", "ωB97M-V single point (98 atoms): 2,775 s on 8 vCPUs (Intel Xeon)."]}